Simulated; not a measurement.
{"formula": "PbBi2Ta2O9", "space_group": "Cmcm", "property": "band gap", "method": {"name": "HSE06, without phonons or spin–orbit coupling, but for the values that name the coupling", "program": "dft", "known_error": "In our tests on 25 oxides of early transition metals to which it gave 2 to 4 eV, HSE06 missed the measured gap, mostly an edge of absorption, by 0.4 eV on average, and was usually too wide."}, "notes": ["The change that spin–orbit coupling makes to the gap is from HSE06 made self-consistent with it.", "Coordinates of k are in the reciprocal axes of the conventional cell."], "caution": "The crystal's structure or ground state is in some doubt; see the notes after the results.", "structure": {"cell": {"a": 24.987, "b": 5.56, "c": 5.551}, "sites": [["Pb", "4c", 0, 0.2487, 0.25], ["Bi", "8g", 0.2004, 0.2902, 0.25], ["Ta", "8g", 0.0855, 0.7484, 0.25], ["O", "4c", 0, 0.7938, 0.25], ["O", "8e", 0.0876, 0, 0], ["O", "8e", 0.2493, 0, 0], ["O", "8e", 0.4304, 0, 0], ["O", "8g", 0.1587, 0.6751, 0.25]], "relaxed_in": "r²SCAN", "starting_structure": "a calculated one from the Materials Cloud three-dimensional crystals database, as copied in the data set Massive Atomic Diversity"}, "values": {"band_gap_eV": 3.15, "gap_type": "indirect", "valence_top_at": "zone-boundary point k = (0.5, 0.5, 0.5)", "conduction_bottom_at": "zone-boundary point k = (1, 0, 0)", "least_direct_gap_eV": 3.74, "least_direct_gap_at": "zone-boundary point k = (1, 0, 0)", "band_gap_with_spin_orbit_eV": 3.03, "least_direct_gap_with_spin_orbit_eV": 3.62}, "ground_state": {"method": "r²SCAN", "program": "dft", "energy_above_hull_meV_per_atom": 12, "band_gap_eV": 2.42, "band_gap_with_spin_orbit_eV": 2.33, "magnetic_order": "none"}, "notes_on_the_results": {"notes": ["The remaining notes are on the crystal's structure and ground state.", "Another structure of this formula, one built by analogy with a form of PbBi₂Nb₂O₉, in space group Cmc2_1, lies 6 meV per atom below the crystal."]}, "run_times": {"this_property": ["HSE06 single point with band energies, 2 runs (28 atoms): 30 s (15 k-points, bands at 2 k-points) and 50 s (32 k-points, bands at 1 k-point) on 16 vCPUs (AMD EPYC).", "HSE06+SOC single point with band energies (28 atoms, 15 k-points, bands at 2 k-points): 2.5 min on 32 vCPUs (AMD EPYC).", "Together these used 1.7 vCPU-hours."]}}